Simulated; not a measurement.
{"material": "Re(0001) on SrVO₃(110) (cubic perovskite structure)", "family": "metal films on metallic oxides", "design": {"metal": "Re(0001)", "substrate": "SrVO3(110)"}, "interface": "Re(0001) on SrVO₃(110) (cubic perovskite structure)", "metal_structure": "hcp", "model": "A clean film on a clean face, at 0 K. It is strained to a common cell with at least six of its atoms to a layer, and never to a smaller one or a multiple of that, even where the two lattices match, so it usually meets the face at many different sites. The work of adhesion is the work to part them, or twice the metal's surface energy if that is less. The contact angle follows from it by the Young–Dupré equation.", "method": "r²SCAN+rVV10 with PAW at 450 eV, in the DFT code. The learned potential PET-MAD searched for the face's reconstruction and the film's placing, and DFT relaxed the lowest that it found, with the ceramic's lower half held and the film's outer layers rigid. There is no dipole correction. Each material's crystal and surface energy, and an insulator's band edges, were calculated once beforehand, and aren't among this design's timed runs.", "check_against_measurements": {"summary": "No measurement of wetting was found for these crystals, so the values are unchecked. On insulating oxides and halides, the same method's changes were 0.73 J/m² off, against 0.84 for predicting none.", "properties": {}}, "warnings": ["This face is polar, so half of its outermost plane was moved to the slab's other side. A real one may be compensated otherwise."], "caution": "Some of these results are doubtful; see the notes after them.", "work_of_adhesion_J_per_m2": 1.8, "work_to_part_J_per_m2": 1.8, "work_to_part_before_sides_relax_J_per_m2": 3.76, "work_to_part_by_PET_MAD_J_per_m2": 1.56, "given_back_as_sides_relax_J_per_m2": {"film": 0.14, "ceramic": 1.82}, "contact_angle_degrees": 116, "metal_surface_energy_J_per_m2": 3.21, "ceramic_surface_energy_mean_of_both_faces_J_per_m2": 1.66, "first_layer_above_highest_ceramic_atom_angstrom": 1.29, "first_layer_to_nearest_ceramic_atom": {"Re–O": {"least_angstrom": 1.97, "mean_angstrom": 2.23, "film_atoms": 12, "film_atoms_near_the_least": 10, "near_means_within_angstrom": 0.35}, "Re–V": {"least_angstrom": 2.55, "mean_angstrom": 3.27, "film_atoms": 12, "film_atoms_near_the_least": 2, "near_means_within_angstrom": 0.35}, "Re–Sr": {"least_angstrom": 3.09, "mean_angstrom": 3.48, "film_atoms": 12, "film_atoms_near_the_least": 6, "near_means_within_angstrom": 0.35}}, "in_the_top_angstrom_of_a_cell_of_the_bare_face": "1 O", "area_angstrom2": 82.5, "film_principal_strains": [0.0678, -0.0192], "angle_as_laid_between_film_shortest_in_plane_bond_and_face_shortest_repeat_degrees": 27.9, "k_mesh": [5, 2, 1], "crystals": ["SrVO₃ is indexed in Pm-3m, with a = 3.818 Å, as DFT relaxed it. It started from the Crystallography Open Database's entry 1512117, which PET-MAD relaxed first."], "structure_relaxed_by_PET_MAD": {"cell_angstrom": [[-5.399, 0.0, 0.0], [0.0, -15.271, 0.0], [0.0, 0.0, 29.594]], "elements": ["O", "O", "O", "O", "V", "V", "V", "V", "O", "O", "O", "O", "Sr", "Sr", "Sr", "Sr", "O", "O", "O", "O", "O", "O", "O", "O", "V", "V", "V", "V", "O", "O", "O", "O", "Sr", "Sr", "Sr", "Sr", "O", "O", "O", "O", "O", "O", "O", "O", "V", "V", "V", "V", "O", "O", "O", "O", "Sr", "Sr", "Sr", "Sr", "O", "O", "O", "O", "O", "O", "O", "O", "V", "V", "V", "V", "O", "O", "O", "O", "Sr", "Sr", "Sr", "Sr", "O", "O", "O", "O", "Re", "Re", "Re", "Re", "Re", "Re", "Re", "Re", "Re", "Re", "Re", "Re", "Re", "Re", "Re", "Re", "Re", "Re", "Re", "Re", "Re", "Re", "Re", "Re", "Re", "Re", "Re", "Re", "Re", "Re", "Re", "Re", "Re", "Re", "Re", "Re", "Re", "Re", "Re", "Re", "Re", "Re", "Re", "Re", "Re", "Re", "Re", "Re"], "positions_angstrom": [[-1.288, -9.543, 5.5], [-1.288, -5.726, 5.5], [-1.288, -1.908, 5.5], [-1.288, -13.361, 5.5], [-2.525, -9.536, 6.653], [-2.525, -5.718, 6.653], [-2.525, -1.9, 6.653], [-2.525, -13.354, 6.653], [-2.823, -11.455, 6.605], [-2.823, -7.637, 6.605], [-2.823, -3.819, 6.605], [-2.823, -0.001, 6.605], [-0.014, -11.45, 6.672], [-0.014, -7.632, 6.672], [-0.014, -3.814, 6.672], [-0.014, -15.267, 6.672], [-1.47, -9.545, 8.088], [-1.47, -5.727, 8.088], [-1.47, -1.909, 8.088], [-1.47, -13.362, 8.088], [-4.181, -9.544, 7.831], [-4.181, -5.727, 7.831], [-4.181, -1.909, 7.831], [-4.181, -13.362, 7.831], [-0.019, -9.545, 9.356], [-0.019, -5.728, 9.356], [-0.019, -1.91, 9.356], [-0.019, -13.363, 9.356], [-0.011, -11.453, 9.327], [-0.011, -7.635, 9.327], [-0.011, -3.817, 9.327], [-0.011, -15.271, 9.327], [-2.765, -11.453, 9.336], [-2.765, -7.636, 9.336], [-2.765, -3.818, 9.336], [-2.765, -15.271, 9.336], [-4.049, -9.545, 10.686], [-4.049, -5.727, 10.686], [-4.049, -1.909, 10.686], [-4.049, -13.362, 10.686], [-1.35, -9.545, 10.686], [-1.35, -5.727, 10.686], [-1.35, -1.909, 10.686], [-1.35, -13.362, 10.686], [-2.701, -9.534, 12.03], [-2.754, -5.736, 12.038], [-2.713, -1.881, 12.019], [-2.73, -13.383, 12.037], [-2.715, -11.453, 12.08], [-2.678, -7.639, 12.016], [-2.679, -3.81, 12.061], [-2.702, -0.001, 12.005], [-0.024, -11.467, 12.017], [-0.034, -7.601, 12.043], [-0.027, -3.86, 12.07], [-0.039, -0.001, 11.992], [-1.355, -9.472, 13.473], [-1.346, -5.799, 13.662], [-1.401, -1.832, 13.516], [-1.433, -13.434, 13.533], [-4.058, -9.49, 13.542], [-4.086, -5.78, 13.213], [-4.118, -1.807, 13.434], [-4.151, -13.465, 13.374], [-5.463, -9.59, 14.782], [-5.49, -5.653, 15.144], [-5.425, -1.926, 14.783], [-5.414, -13.32, 14.799], [-0.058, -11.469, 14.669], [0.032, -7.733, 15.269], [-0.043, -3.754, 14.757], [-0.208, -0.053, 15.244], [-2.746, -11.457, 14.595], [-2.784, -7.576, 14.618], [-2.731, -3.8, 14.563], [-2.773, -15.254, 14.626], [-2.286, -9.527, 16.243], [-3.752, -5.604, 15.626], [-3.732, -1.943, 16.189], [-3.784, -13.287, 15.959], [-2.367, -7.925, 17.681], [-5.116, -7.811, 17.417], [-3.738, -10.338, 17.534], [-2.329, -13.045, 17.461], [-6.318, -10.436, 17.505], [-5.082, -12.866, 17.504], [-3.632, -15.578, 17.692], [-2.283, -17.99, 17.529], [-6.276, -15.396, 17.38], [-5.119, -18.05, 17.506], [-3.689, -20.639, 17.579], [-6.459, -20.545, 17.462], [-3.724, -6.953, 19.652], [-6.387, -6.927, 19.624], [-5.058, -9.456, 19.599], [-3.682, -12.022, 19.627], [-2.344, -9.533, 19.697], [-6.405, -12.029, 19.692], [-5.05, -14.555, 19.61], [-3.695, -17.163, 19.686], [-2.308, -14.556, 19.644], [-6.374, -17.063, 19.584], [-5.057, -19.692, 19.623], [-2.362, -19.632, 19.671], [-2.347, -7.806, 21.868], [-5.046, -7.806, 21.868], [-3.697, -10.351, 21.868], [-2.347, -12.897, 21.868], [-6.396, -10.351, 21.868], [-5.046, -12.897, 21.868], [-3.697, -15.442, 21.868], [-2.347, -17.987, 21.868], [-6.396, -15.442, 21.868], [-5.046, -17.987, 21.868], [-3.697, -20.532, 21.868], [-6.396, -20.532, 21.868], [-3.696, -6.958, 24.094], [-6.396, -6.958, 24.094], [-5.046, -9.503, 24.094], [-3.696, -12.048, 24.094], [-2.347, -9.503, 24.094], [-6.396, -12.048, 24.094], [-5.046, -14.594, 24.094], [-3.696, -17.139, 24.094], [-2.347, -14.594, 24.094], [-6.396, -17.139, 24.094], [-5.046, -19.684, 24.094], [-2.347, -19.684, 24.094]]}, "structure_relaxed_by_DFT": {"cell_angstrom": [[-5.399, 0.0, 0.0], [0.0, -15.271, 0.0], [0.0, 0.0, 29.594]], "elements": ["O", "O", "O", "O", "V", "V", "V", "V", "O", "O", "O", "O", "Sr", "Sr", "Sr", "Sr", "O", "O", "O", "O", "O", "O", "O", "O", "V", "V", "V", "V", "O", "O", "O", "O", "Sr", "Sr", "Sr", "Sr", "O", "O", "O", "O", "O", "O", "O", "O", "V", "V", "V", "V", "O", "O", "O", "O", "Sr", "Sr", "Sr", "Sr", "O", "O", "O", "O", "O", "O", "O", "O", "V", "V", "V", "V", "O", "O", "O", "O", "Sr", "Sr", "Sr", "Sr", "O", "O", "O", "O", "Re", "Re", "Re", "Re", "Re", "Re", "Re", "Re", "Re", "Re", "Re", "Re", "Re", "Re", "Re", "Re", "Re", "Re", "Re", "Re", "Re", "Re", "Re", "Re", "Re", "Re", "Re", "Re", "Re", "Re", "Re", "Re", "Re", "Re", "Re", "Re", "Re", "Re", "Re", "Re", "Re", "Re", "Re", "Re", "Re", "Re", "Re", "Re"], "positions_angstrom": [[-1.288, -9.543, 5.5], [-1.288, -5.726, 5.5], [-1.288, -1.908, 5.5], [-1.288, -13.361, 5.5], [-2.525, -9.536, 6.653], [-2.525, -5.718, 6.653], [-2.525, -1.9, 6.653], [-2.525, -13.354, 6.653], [-2.823, -11.455, 6.605], [-2.823, -7.637, 6.605], [-2.823, -3.819, 6.605], [-2.823, -0.001, 6.605], [-0.014, -11.45, 6.672], [-0.014, -7.632, 6.672], [-0.014, -3.814, 6.672], [-0.014, -15.267, 6.672], [-1.47, -9.545, 8.088], [-1.47, -5.727, 8.088], [-1.47, -1.909, 8.088], [-1.47, -13.362, 8.088], [-4.181, -9.544, 7.831], [-4.181, -5.727, 7.831], [-4.181, -1.909, 7.831], [-4.181, -13.362, 7.831], [-0.019, -9.545, 9.356], [-0.019, -5.728, 9.356], [-0.019, -1.91, 9.356], [-0.019, -13.363, 9.356], [-0.011, -11.453, 9.327], [-0.011, -7.635, 9.327], [-0.011, -3.817, 9.327], [-0.011, -15.271, 9.327], [-2.765, -11.453, 9.336], [-2.765, -7.636, 9.336], [-2.765, -3.818, 9.336], [-2.765, -15.271, 9.336], [-4.049, -9.545, 10.686], [-4.049, -5.727, 10.686], [-4.049, -1.909, 10.686], [-4.049, -13.362, 10.686], [-1.35, -9.545, 10.686], [-1.35, -5.727, 10.686], [-1.35, -1.909, 10.686], [-1.35, -13.362, 10.686], [-2.691, -9.529, 12.01], [-2.743, -5.724, 12.034], [-2.689, -1.89, 11.99], [-2.709, -13.375, 12.021], [-2.719, -11.451, 12.068], [-2.69, -7.633, 12.013], [-2.686, -3.805, 12.046], [-2.699, -0.001, 11.992], [-0.014, -11.474, 12.016], [-0.025, -7.574, 12.042], [-0.021, -3.868, 12.075], [-0.024, 0.01, 11.982], [-1.344, -9.48, 13.46], [-1.364, -5.772, 13.641], [-1.391, -1.844, 13.481], [-1.43, -13.411, 13.505], [-4.062, -9.493, 13.542], [-4.093, -5.744, 13.215], [-4.13, -1.804, 13.424], [-4.172, -13.465, 13.345], [-5.453, -9.553, 14.733], [-5.502, -5.67, 15.167], [-5.431, -1.889, 14.726], [-5.402, -13.31, 14.781], [-0.049, -11.466, 14.679], [0.025, -7.704, 15.192], [-0.062, -3.728, 14.817], [-0.23, -0.054, 15.171], [-2.742, -11.471, 14.59], [-2.784, -7.557, 14.59], [-2.754, -3.799, 14.556], [-2.76, -15.248, 14.579], [-2.287, -9.538, 16.228], [-3.776, -5.61, 15.602], [-3.737, -1.903, 16.193], [-3.796, -13.337, 15.893], [-2.349, -7.904, 17.628], [-5.11, -7.817, 17.395], [-3.732, -10.357, 17.542], [-2.345, -13.03, 17.506], [-6.313, -10.434, 17.499], [-5.021, -12.917, 17.512], [-3.663, -15.496, 17.614], [-2.309, -18.008, 17.551], [-6.307, -15.435, 17.404], [-5.117, -18.077, 17.484], [-3.687, -20.655, 17.555], [-6.483, -20.525, 17.485], [-3.718, -6.928, 19.619], [-6.375, -6.912, 19.594], [-5.06, -9.438, 19.567], [-3.679, -12.017, 19.613], [-2.342, -9.51, 19.628], [-6.398, -12.036, 19.639], [-5.062, -14.559, 19.597], [-3.702, -17.119, 19.603], [-2.316, -14.564, 19.612], [-6.377, -17.074, 19.557], [-5.054, -19.69, 19.6], [-2.366, -19.644, 19.677], [-2.349, -7.864, 21.845], [-5.048, -7.864, 21.845], [-3.699, -10.409, 21.845], [-2.349, -12.954, 21.845], [-6.398, -10.409, 21.845], [-5.048, -12.954, 21.845], [-3.699, -15.5, 21.845], [-2.349, -18.045, 21.845], [-6.398, -15.5, 21.845], [-5.048, -18.045, 21.845], [-3.699, -20.59, 21.845], [-6.398, -20.59, 21.845], [-3.699, -7.016, 24.07], [-6.398, -7.016, 24.07], [-5.048, -9.561, 24.07], [-3.699, -12.106, 24.07], [-2.349, -9.561, 24.07], [-6.398, -12.106, 24.07], [-5.048, -14.651, 24.07], [-3.699, -17.197, 24.07], [-2.349, -14.651, 24.07], [-6.398, -17.197, 24.07], [-5.048, -19.742, 24.07], [-2.349, -19.742, 24.07]]}, "notes_on_the_results": {"known_limit": "There is no Hubbard U, and no spin unless the metal is a magnet, so the oxide's metal ions at the cut face may be poorly described. ", "warnings": ["This interface has reacted: the film has pulled 2 O out of place, breaking each one's shortest bond to the ceramic. So these works are not those of an intact interface.", "The ceramic's top, from which the height is taken, is at its highest O, and 0.36 Å above the bare face's. Of the atoms in its outer 1 Å, 4 of 6 O have risen by 0.33 to 0.41 Å, 1 of 1 V has risen by 0.46 Å and 1 of 6 O has sunk by 0.26 Å. The rest have kept their heights within 0.1 Å."]}, "run_times": ["search of a film's placings with PET-MAD (128 atoms): 173 s on 16 vCPUs (AMD EPYC).", "r²SCAN+rVV10 relaxation of a slab, 5 runs (48 to 128 atoms): 26 to 1,072 s each on 16 vCPUs (AMD EPYC, Intel Xeon)."]}